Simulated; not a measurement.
{"formula": "BaSrLaWO6", "space_group": "P-1", "property": "a calculation that gave no result", "of": {"calculation": "magnetocrystalline anisotropy", "settings": {"functional": "r2SCAN", "self-consistent": false}}, "method": {"name": "magnetocrystalline anisotropy, for the crystal as relaxed in r²SCAN+U (U = 3 eV on W)", "program": "dft"}, "notes": ["The remaining notes are on the crystal's structure and ground state.", "The gap in r²SCAN+U may be too narrow, but a U on Mo or W can also open a gap in a crystal that is really a metal.", "The magnetic orders were compared without spin–orbit coupling, which is strong on W, and can change which is lowest.", "r²SCAN+U can choose the wrong magnetic order, or give one to a crystal that really has none.", "A U can give moments to a compound with one d electron that really has none, as it does the metal SrVO₃, and VO₂, whose ions really pair."], "caution": "The crystal's structure or ground state is in some doubt; see the notes after the results.", "structure": {"cell": {"a": 5.998, "b": 6.035, "c": 8.593, "alpha": 90.15, "beta": 89.69, "gamma": 89.9}, "sites": [["Ba", "2i", 0.0035, 0.528, 0.7523], ["Sr", "2i", 0.4968, 0.0356, 0.7474], ["La", "1a", 0, 0, 0], ["La", "1h", 0.5, 0.5, 0.5], ["W", "1b", 0, 0, 0.5], ["W", "1e", 0.5, 0.5, 0], ["O", "2i", 0.0833, 0.0021, 0.2705], ["O", "2i", 0.1787, 0.2607, 0.5322], ["O", "2i", 0.2283, 0.3102, 0.9703], ["O", "2i", 0.2748, 0.8159, 0.5455], ["O", "2i", 0.3284, 0.7641, 0.9533], ["O", "2i", 0.4399, 0.5431, 0.2298]], "relaxed_in": "r²SCAN+U (U = 3 eV on W)", "starting_structure": "a calculated one from the Materials Project"}, "ground_state": {"method": "r²SCAN+U", "program": "dft", "energy_above_hull_meV_per_atom": 78, "magnetic_order": "ferromagnetic", "kind_of_order_is_decided_in_this_method": false}, "notes_on_the_results": {"notes": ["The anisotropy is not settled, since second variation couldn't be solved, and self-consistent runs alone aren't made for an order of so low a symmetry. The finest k-mesh has 60 points, with a smearing of 0.05 eV.", "The remaining notes are on the crystal's structure and ground state.", "The lowest calculated mixture of competing phases rests on the fitted energy of W, with which that metal's compounds are usually off by 0.1 eV for each of its atoms, and seldom by over 0.3. Alloys and other metal-rich compounds of W are left out in r²SCAN+U, and one of them might lower the mixture.", "The magnetic order is undecided, since the lowest states are too close to rank with confidence.", "The gap depends on the order: in r²SCAN+U and on the same k-points, another state, with opposed spins and no net moment, has a gap that is 0.19 eV wider."]}, "run_times": {"this_calculation": ["r²SCAN single point with force-theorem magnetic anisotropy, stopped by an error (20 atoms, 32 k-points, spin-polarised): 49 s on 16 vCPUs (AMD EPYC).", "r²SCAN single point, 2 runs (20 atoms, spin-polarised): 30 s (32 k-points) and 34 s (60 k-points) on 16 vCPUs (AMD EPYC).", "pymatgen, Ewald sums of magnetic dipoles: 2 s on 4 vCPUs (AMD EPYC).", "Together these used 30 vCPU-minutes."]}}